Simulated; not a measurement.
{"formula": "MgCdPu2O8", "space_group": "Cmmm", "property": "relaxed structure and formation energy", "method": {"name": "r²SCAN+U (U = 1 eV on Pu)", "program": "dft", "known_error": "On 18 oxides and halides of Np and Pu in our tests, each left out of the fit of its elements' energies, it missed measured formation enthalpies by 0.04 eV per atom on average, but, partly against estimated enthalpies, it put some halides 0.05 to 0.27 too low."}, "notes": ["A learned potential took the relaxation's first steps, and DFT finished it. No distortion of lower symmetry was looked for, except any that an order of spins or orbitals brings, so the crystal may be unstable against one.", "The values with spin–orbit coupling rest on a further run, with no atom moved and the spins started along c. All the others leave it out.", "The hull is built from a list of measured and predicted phases of these elements, in the same method. Most of those were relaxed by a learned potential and then loosely by DFT, which in a few left the potential's cell as it was.", "The energies of the metals with a U, and of O₂, F₂ and Cl₂, each have a shift that is fitted to measured formation enthalpies.", "The density takes Pu's mass number as 244.", "A label such as O1 counts that element's sites, in the structure's order.", "The formation energy is relative to hcp Mg, hcp Cd, Pu's fitted energy and O₂'s fitted energy.", "Our list of phases has no other structure of this formula, so none was compared.", "The moments on plutonium are the spins alone, without the orbital moment, which opposes the spin and is usually as large or larger. The real moments on plutonium, and their order, may be quite different, or they may vanish.", "Plutonium has no stable isotope, so this crystal is radioactive.", "Its gap is called direct or indirect in the zone of the magnetic cell, which is twice as large as the crystal's primitive cell and folds its bands.", "The formation energy isn't corrected for spin–orbit coupling.", "In our tests on NpO₂ and PuO₂, the gap in r²SCAN+U was 0.9 to 1.4 eV too narrow (against the measured gaps in McCleskey et al., J. Appl. Phys. 113, 013515, 2013).", "r²SCAN+U can choose the wrong magnetic order, or give one to a crystal that really has none."], "caution": "Some of these results are doubtful; see the notes after them.", "structure": {"cell": {"a": 6.613, "b": 6.822, "c": 6.969}, "sites": [["Mg", "2a", 0, 0, 0], ["Cd", "2d", 0, 0, 0.5], ["Pu", "4l", 0, 0.5, 0.2446], ["O", "4i", 0, 0.3048, 0], ["O", "4j", 0, 0.3157, 0.5], ["O", "8o", 0.2129, 0, 0.2345]], "relaxed_in": "r²SCAN+U (U = 1 eV on Pu)", "before_relaxation": {"source": "a calculated one from the Alexandria database", "space_group": "Cmmm", "cell": {"a": 6.742, "b": 6.971, "c": 6.912}, "sites": [["Mg", "2a", 0, 0, 0], ["Cd", "2d", 0, 0, 0.5], ["Pu", "4l", 0, 0.5, 0.2447], ["O", "4i", 0, 0.3078, 0], ["O", "4j", 0, 0.319, 0.5], ["O", "8o", 0.2124, 0, 0.2337]]}}, "values": {"formation_energy_eV_per_atom": -2.456, "energy_above_hull_meV_per_atom": 80, "band_gap_eV": 1.1, "gap_is_direct": false, "least_direct_gap_eV": 1.13, "density_g_per_cm3": 7.95, "volume_Å3_per_atom": 13.1, "magnetic_order": "antiferromagnetic", "kind_of_order_is_decided_in_this_method": true, "net_moment_μB_per_formula_unit": 0.0, "band_gap_with_spin_orbit_eV": 1.05, "dimensions_of_bonding": 3, "is_polar": false, "nearest_neighbours_Å": {"Pu–O": 1.9, "Mg–O": 2.08, "Cd–O": 2.15}, "neighbours": {"Mg": "6 O (2 at 2.08 and 4 at 2.16 Å) [MgO₆ octahedron, angles 81 to 99°]", "Cd": "6 O (2 at 2.15 and 4 at 2.32 Å) [CdO₆ octahedron, angles 75 to 105°]", "Pu": "6 O (2 at 1.90, 2 at 2.16 and 2 at 2.18 Å, the nearest two 176° apart) [PuO₆ octahedron, uneven bonds, angles 70 to 107°]", "O1": "1 Mg at 2.08 Å and 2 Pu at 2.16 Å", "O2": "1 Cd at 2.15 Å and 2 Pu at 2.18 Å", "O3": "1 Pu at 1.90 Å, 1 Mg at 2.16 Å and 1 Cd at 2.32 Å"}, "shortest_distances_of_other_pairs_Å": {"Pu–Pu": 3.41, "Mg–Cd": 3.48, "Mg–Pu": 3.72, "Cd–Pu": 3.76}, "lowest_mixture_of_other_formulas": [{"formula": "PuO2", "space_group": "Fm-3m", "share_of_atoms": 0.5, "formation_energy_eV_per_atom": -3.613, "structure_is_from": "the Materials Project"}, {"formula": "CdO", "space_group": "Fm-3m", "share_of_atoms": 0.167, "formation_energy_eV_per_atom": -1.331, "structure_is_from": "the Materials Project"}, {"formula": "MgO", "space_group": "Fm-3m", "share_of_atoms": 0.167, "formation_energy_eV_per_atom": -3.047, "structure_is_from": "the Materials Project"}, {"formula": "O2", "share_of_atoms": 0.167}], "energy_above_that_mixture_meV_per_atom": 80}, "notes_on_the_results": {"notes": ["Through its 6 O, Mg shares edges with 2 Cd, and corners with 8 Pu. Through its 6 O, Cd shares edges with 2 Mg, and corners with 8 Pu. Through its 6 O, Pu shares edges with 2 Pu, and corners with 4 Mg and 4 Cd.", "An order of the f orbitals strains the crystal by up to 0.7% and shifts atoms by up to 0.06 Å, which is averaged out in the structure that is given.", "Occupations of the f shells' natural orbitals, out of 1 for each spin, with U = 1 eV on Pu: Pu, majority 0.99, 0.96, 0.59, 0.36, 0.34, 0.23, 0.19 and minority 0.40, 0.24, 0.20, 0.14, 0.11, 0.07, 0.01. These 5f orbitals are found without spin–orbit coupling, which would mix them, so the real states are combinations of them.", "The electrons with a U may settle in several states, and this is the lowest that a search found in this cell. The orbitals with a U have less symmetry than the starting structure, and the atoms were free to follow."]}, "run_times": {"relaxation_and_ground_state": ["The learned potential PET-OMat, first guess at the structure, which DFT may not use (12 atoms): 7 s on 4 vCPUs (Intel Xeon).", "r²SCAN+U single point, 26 runs: from 24 s (12 atoms, 72 k-points, spin-polarised, light settings) to 94 s (12 atoms, 72 k-points, spin-polarised) on 4 vCPUs (Intel Xeon), summing to 23 min.", "r²SCAN+U single point, 10 runs (spin-polarised): from 6 s (24 atoms, 36 k-points, light settings) to 40 s (48 atoms, 18 k-points, light settings) on 16 vCPUs, summing to 3.9 min.", "r²SCAN+U search for the lowest filling of the orbitals, 3 runs (spin-polarised, light settings): from 24 s (24 atoms, 12 k-points) to 4.8 min (12 atoms, 3×3×3 k-mesh) on 4 vCPUs (Intel Xeon), summing to 5.6 min.", "r²SCAN+U relaxation, 4 runs (12 atoms, spin-polarised): from 32 s (240 k-points, 2 steps) to 2.1 min (108 k-points, 10 steps) on 16 vCPUs, summing to 4.8 min.", "r²SCAN+U single point with band energies, 3 runs (24 atoms, spin-polarised): from 23 s (24 k-points, bands at 18 k-points) to 83 s (120 k-points, bands at 89 k-points) on 16 vCPUs (Intel Xeon), summing to 2.9 min.", "r²SCAN+U+SOC single point with band energies (24 atoms, 24 k-points, bands at 18 k-points): 5.5 min on 16 vCPUs (Intel Xeon).", "Together these used 6.5 vCPU-hours."]}}